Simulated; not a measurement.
{"formula": "CrMoO3", "space_group": "R-3", "property": "refractive index and optical absorption", "method": {"name": "r²SCAN+U by independent particles, moved to HSE06's gap, without excitons, local fields, phonons or spin–orbit coupling", "program": "our DFT code", "known_error": "We have no test on magnets, and in our tests on 54 other crystals with direct gaps over 1.2 eV, it missed the refractive index measured below the gap by 3% on average."}, "notes": ["In a magnet one shift for all transitions is crude, and those within an ion's own shell, which colour many such crystals, are missing.", "The onsets share the error of HSE06's gap. In our tests on 44 magnetic insulators of 3d metals, HSE06 missed the measured gap, mostly an edge of absorption, by 0.7 eV on average, and was usually too wide.", "Coordinates of k are in the reciprocal axes of the conventional cell.", "The remaining notes are on the crystal's structure and ground state.", "In r²SCAN+U, our DFT code puts Mo₂O₃, of which our lists have no measured sample, 0.2 eV per Mo below a mixture of Mo and MoO₂, with the metal at its fitted energy. VASP, whose U acts on other orbitals, puts it 0.1 eV above. So the energy of a reaction in which trivalent Mo changes its valence is unsure by a few tenths of an eV per Mo, which can bear on the energy above the hull.", "The gap in r²SCAN+U may be too narrow, but a U on Mo or W can also open a gap in a crystal that is really a metal.", "r²SCAN+U can choose the wrong magnetic order, or give one to a crystal that really has none."], "caution": "Some of these results are doubtful; see the notes after them.", "values": {"refractive_index_at_long_wavelengths": 2.51, "electronic_permittivity": 6.28, "refractive_index_at_589_nm": 2.71, "refractive_index_at_589_nm_by_polarisation": {"across c": 2.7, "along c": 2.73}, "birefringence_at_long_wavelengths": 0.018, "birefringence_at_589_nm": 0.029, "abbe_number": 7.3, "onset_of_direct_absorption_at_1_per_μm_eV": 2.87, "onset_above_band_gap_eV": 0.07, "onset_of_direct_absorption_at_10_per_μm_eV": 2.98, "direct_absorption_at_589_nm_per_μm": 0, "efficiency_of_an_ideal_solar_cell_0.5_μm_thick_by_direct_absorption_percent": 6.0}, "structure": {"cell": {"a": 5.094, "c": 14.424}, "sites": [["Cr", "6c", 0, 0, 0.1552], ["Mo", "6c", 0, 0, 0.3468], ["O", "18f", 0.0118, 0.3138, 0.7553]], "relaxed_in": "r²SCAN+U (U = 1 eV on Cr and 2.7 eV on Mo)", "starting_structure": "a calculated one from the Open Quantum Materials Database"}, "ground_state": {"method": "r²SCAN+U", "program": "our DFT code", "energy_above_hull_meV_per_atom": 2, "magnetic_order": "antiferromagnetic"}, "notes_on_the_results": {"notes": ["Every transition is moved down by 0.13 eV, which makes the least direct gap 2.87 eV, as in HSE06. The band gap in HSE06 is 2.80 eV, and without phonons nothing is absorbed between the two.", "The transition across r²SCAN+U's least direct gap, at a point near k = (0, 0, 0.91), is weak: its Kane energy 2|p|²/m is 0.04 eV, as a mean over polarisations (0.06 across c and 0.00 along c). No transition at that point up to 3.0 eV higher has a mean Kane energy of 1 eV.", "Up to 10 eV, the mean ε₂, smoothed, has 5 peaks, of which the lowest in energy and the most prominent are 6.6 at 3.3 eV, 5.6 at 4.2 eV, 6.7 at 6.2 eV and 6.3 at 7.9 eV.", "Sunlight (AM1.5G) offers 3.1 mA/cm² above the band gap of 2.80 eV, of which a film 500 nm thick on a mirror, with no reflection at its front, absorbs 2.6 by direct transitions. With only the radiative loss of a perfect absorber with that gap, a film's efficiency would be 6.0%.", "HSE06 can hold up moments and open a false gap in a compound of a 4d or 5d metal that is really a metal, as many ruthenates and molybdates are.", "The remaining notes are on the crystal's structure and ground state.", "A U works against bonds between atoms of Mo or W, and favours moments in their place: in our tests with r²SCAN, it removed the pairs of MoO₂'s measured structure, and took the real La₂Mo₂O₇ from 9 to 67 meV per atom above the hull. Here such atoms have moments and lie near enough to bond, so those moments, the structure and any gap may be false, and the crystal may seem more stable than it is."]}, "run_times": {"this_property": ["Our DFT code, HSE06 single point with band energies (10 atoms, 4×4×4 k-mesh, bands at 4 k-points, spin-polarised): 34 s on 16 vCPUs (AMD EPYC).", "Our DFT code, PBEsol+U single point (10 atoms, 25 k-points, spin-polarised): 5 s on 4 vCPUs (AMD EPYC).", "Our DFT code, HSE06 single point (10 atoms, 4×4×4 k-mesh, spin-polarised): 39 s on 16 vCPUs (AMD EPYC).", "Our DFT code, r²SCAN+U single point with independent-particle optics, 2 runs (10 atoms, 432 k-points, spin-polarised): 28 s (1 k-point for the optics, 36 empty bands) and 2.2 min (47 empty bands) on 16 vCPUs (AMD EPYC).", "Together these used 62 vCPU-minutes."]}}